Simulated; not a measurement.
{"formula": "CaAg5Zn7", "space_group": "Imm2", "property": "optical response and colour of a metal", "method": {"name": "r²SCAN", "program": "dft", "known_error": "In our tests on 21 metals, its reflectance near 633 nm missed the measured one by 4 percentage points in the median, but by 19 to 28 in copper, TiN and AuAl₂, and in an earlier test by 38 in VN."}, "notes": ["The spectrum is that of independent particles, without local fields or spin–orbit coupling. The free electrons' damping isn't calculated, but taken as 0.1 eV. The transitions between bands are smeared by 0.1 eV, and their lifetimes, which would smooth peaks and dips, are left out.", "A reflectance is a flat surface's at normal incidence, and the colour is that of its mirror reflection in daylight. They and ε are means over polarisations. The film is free-standing and has that mean ε, and the sunlight is AM1.5G. The sphere is far smaller than the wavelength, and a value for a range is a mean over photon energy.", "r²SCAN puts the filled d bands of Ag too high, so any transitions from them begin too low, in a true metal by some tenths of an eV.", "The lowest plasmon is taken as the first energy at which ε₁ rises through zero with an ε₂ under 2, or under 5 if that zero is sharp. The strongest peak of energy loss can lie far higher. Over 8 eV ε₁ often grazes zero, so the plasmon can be many eV wide, and another zero could have counted. Its energy hasn't been tested against measurement."], "structure": {"cell": {"a": 5.517, "b": 9.085, "c": 8.945}, "sites": [["Ca", "2a", 0, 0, 0], ["Ag", "2b", 0, 0.5, 0.293], ["Ag", "8e", 0.2483, 0.2607, 0.7557], ["Zn", "2a", 0, 0, 0.362], ["Zn", "2a", 0, 0, 0.6479], ["Zn", "2b", 0, 0.5, 0.6976], ["Zn", "4d", 0, 0.2748, 0.5035], ["Zn", "4d", 0, 0.3569, 0.0105]], "relaxed_in": "r²SCAN", "starting_structure": "a guess, made by putting other elements into a known structure and scaling its cell"}, "values": {"unscreened_plasma_energy_of_free_electrons_eV": 5.48, "least_unscreened_plasma_energy_over_polarisations_eV": 5.28, "polarisation_of_plasmon_and_onset": "none, as they are those of the mean ε", "lowest_plasmon_eV": 9.51, "interband_onset_eV": null, "reflectance_percent": {"450 nm": 74, "550 nm": 81, "633 nm": 86, "650 nm": 86}, "permittivity_at_633_nm": {"ε1": -21, "ε2": 8.4}, "interband_ε2": {"0.5 eV": 197, "0.75 eV": 86, "1 eV": 44, "1.25 eV": 26, "1.5 eV": 16, "2 eV": 7.6, "3 eV": 5.0, "5 eV": 4.4}, "plasmonic_quality_−ε1/ε2_at_633_nm": 2.5, "colour_CIELAB": {"L*": 92, "a*": 1, "b*": 6, "C*": 6}, "sunlight_absorbed_by_an_opaque_piece_percent": 16, "daylight_through_a_10_nm_film_percent": 34, "width_of_hyperbolic_range_eV": 0.0, "absorption_of_a_small_sphere_in_water_um2_per_um3": {"400 to 700 nm": 18, "700 to 1350 nm": 1.5}, "mean_interband_ε2_from_800_to_2500_nm": 60}, "ground_state": {"method": "r²SCAN", "program": "dft", "energy_above_hull_meV_per_atom": 87, "magnetic_order": "none"}, "notes_on_the_results": {"notes": ["The free electrons' plasma energy is 5.48 eV (5.3 along a, 5.5 along b and 5.7 along c). With the transitions between bands, the lowest plasmon lies at 9.51 eV, where the mean ε₁ rises through zero and ε₂, with the free electrons' part, is 1.4.", "The mean ε₂ of the transitions between bands is already over 1 at 0.3 eV, the lowest energy that is looked at, so no onset is given. A clear window, in which it stays under 1 just above the plasmon, is looked for only where the plasmon lies under 5 eV.", "At 633 nm, depending on the polarisation, it reflects 82% along a, 87% along b and 88% along c, a contrast of 6 points.", "The absorption of a small sphere of it in water has no strong, clear peak between 0.5 and 5 eV, but rises to 118 μm² per μm³ by 5 eV. The sphere's plasmon needs ε₁ near −3.5 and a small ε₂."]}, "run_times": {"this_property": ["r²SCAN single point with independent-particle optics (13 atoms, 256 k-points, 128-point k-mesh for the optics, 168 bands, k·p interpolation between the k-points): 3.0 min on 4 vCPUs (AMD EPYC)."]}}